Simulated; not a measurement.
{"formula": "RbCa2IO6", "space_group": "Pnnm", "property": "spin–orbit splittings at the band edges", "method": {"name": "r²SCAN with spin–orbit coupling", "program": "dft", "known_error": "In our tests on 11 semiconductors with no atom heavier than tellurium, r²SCAN's split-off energies were typically 5% under the measured ones (in Carrier and Wei, arXiv:cond-mat/0403409), while its gaps are usually too narrow, and its spin splittings have had only one test against measurement (Sakano et al., arXiv:1205.3005)."}, "notes": ["The bands, and so the gap, were made self-consistent with spin–orbit coupling, with no atom moved.", "The crystal has an inversion, which with time reversal keeps every level twofold, so no band's spins are split.", "The remaining notes are on the crystal's structure and ground state.", "The gap in r²SCAN is typically 20 to 30% too narrow, by our tests."], "structure": {"cell": {"a": 5.677, "b": 6.231, "c": 8.474}, "sites": [["Rb", "2a", 0, 0, 0], ["Ca", "4f", 0, 0.5, 0.2167], ["I", "2b", 0, 0, 0.5], ["O", "4g", 0.212, 0.3581, 0], ["O", "8h", 0.1254, 0.1836, 0.3417]], "relaxed_in": "r²SCAN", "starting_structure": "a guess, made by putting other elements into another crystal's structure, and relaxing or resizing it with learned potentials"}, "values": {"r²SCAN_gap_without_the_coupling_eV": 3.54, "r²SCAN_gap_with_the_coupling_eV": 3.54, "valence_top_at": "Γ", "conduction_bottom_at": "Γ", "valence_spin_splitting_meV": 0, "valence_spin_splitting_coefficient_α_eV_Å": 0, "conduction_spin_splitting_meV": 0, "conduction_spin_splitting_coefficient_α_eV_Å": 0}, "ground_state": {"method": "r²SCAN", "program": "dft", "energy_above_hull_meV_per_atom": 0, "magnetic_order": "none"}, "notes_on_the_results": {"notes": ["Without the coupling, neither edge is a threefold level that lies clear of the other bands, so no split-off energy is given."]}, "run_times": {"this_property": ["r²SCAN+SOC single point with band energies (20 atoms, 36 k-points, with a search for the band edges over many further k-points): 20 s on 16 vCPUs (Intel Xeon)."]}}